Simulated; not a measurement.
{"formula": "BaCa6Mg", "space_group": "R-3m", "property": "electric field gradients and quadrupole couplings", "method": {"name": "r²SCAN", "program": "dft", "known_error": "In our tests on 74 crystals, 83 quadrupole couplings of various elements lay typically 10% from the measured ones, and within 25% four times in five, though small ones can be far off."}, "notes": ["The gradients are for atoms at rest. Vzz is the tensor's principal value of largest size. A coupling is the size of eQVzz/h, for the isotope's tabulated quadrupole moment Q (Stone, IAEA, INDC(NDS)-0833, 2021). A site's number counts its element's sites in the structure's order."], "caution": "Some of these results are doubtful; see the notes after them.", "structure": {"cell": {"a": 6.208, "c": 30.473}, "sites": [["Ba", "3a", 0, 0, 0], ["Ca", "6c", 0, 0, 0.1319], ["Ca", "6c", 0, 0, 0.2526], ["Ca", "6c", 0, 0, 0.3852], ["Mg", "3b", 0, 0, 0.5]], "relaxed_in": "r²SCAN", "starting_structure": "a calculated one from the Alexandria database"}, "values": {"sites": {"Ba": {"Vzz_1e21_V_per_m2": 0.11, "asymmetry": 0.0, "isotope": "137Ba", "quadrupole_coupling_size_MHz": 0.638, "highest_NQR_line_MHz": 0.319}, "Ca1": {"Vzz_1e21_V_per_m2": 1.21, "asymmetry": 0.0, "isotope": "43Ca", "quadrupole_coupling_size_MHz": 1.19, "highest_NQR_line_MHz": 0.255}, "Ca2": {"Vzz_1e21_V_per_m2": 0.34, "asymmetry": 0.0, "isotope": "43Ca", "quadrupole_coupling_size_MHz": 0.336, "highest_NQR_line_MHz": 0.072}, "Ca3": {"Vzz_1e21_V_per_m2": -1.23, "asymmetry": 0.0, "isotope": "43Ca", "quadrupole_coupling_size_MHz": 1.21, "highest_NQR_line_MHz": 0.26}, "Mg": {"Vzz_1e21_V_per_m2": 0.69, "asymmetry": 0.0, "Vzz_axis": "along c (towards a neighbouring Ca)", "isotope": "25Mg", "quadrupole_coupling_size_MHz": 3.31, "highest_NQR_line_MHz": 0.994}}}, "ground_state": {"method": "r²SCAN", "program": "dft", "energy_above_hull_meV_per_atom": 73, "magnetic_order": "none"}, "notes_on_the_results": {"notes": ["At Ba, Ca1, Ca2 and Ca3, a coarser mesh of k-points may change the gradient by up to a quarter, or by 0.04 × 10²¹ V/m² where it is small."]}, "run_times": {"this_property": ["r²SCAN single point with electric field gradients (8 atoms, 1,323 k-points): 13 s on 16 vCPUs (AMD EPYC).", "r²SCAN single point with electric field gradients (8 atoms, 500 k-points): 17 s on 4 vCPUs (AMD EPYC).", "Together these used 4.6 vCPU-minutes."]}}